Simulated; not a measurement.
{"formula": "Zn2PdCl8", "space_group": "C2/m", "property": "spin–orbit splittings at the band edges", "method": {"name": "r²SCAN with spin–orbit coupling", "program": "dft", "known_error": "In our tests on 11 semiconductors with no atom heavier than tellurium, r²SCAN's split-off energies were typically 5% under the measured ones (in Carrier and Wei, arXiv:cond-mat/0403409), while its gaps are usually too narrow, and its spin splittings have had only one test against measurement (Sakano et al., arXiv:1205.3005)."}, "notes": ["The bands, and so the gap, were made self-consistent with spin–orbit coupling, with no atom moved.", "The crystal has an inversion, which with time reversal keeps every level twofold, so no band's spins are split.", "Coordinates of k are in the reciprocal axes of the conventional cell.", "The remaining notes are on the crystal's structure and ground state.", "In our tests on compounds of Rh, Ir, Pd, Pt or Au with oxygen or a halogen, the gap in r²SCAN+rVV10 was typically 30 to 50% narrower than HSE06's, which may itself be too wide."], "structure": {"cell": {"a": 12.909, "b": 6.826, "c": 5.993, "beta": 91.65}, "sites": [["Zn", "4i", 0.1627, 0, 0.443], ["Pd", "2a", 0, 0, 0], ["Cl", "4i", 0.1599, 0, 0.8247], ["Cl", "4i", 0.3279, 0, 0.3774], ["Cl", "8j", 0.0671, 0.2374, 0.2471]], "relaxed_in": "r²SCAN+rVV10", "starting_structure": "a calculated one from the Alexandria database"}, "values": {"r²SCAN_gap_without_the_coupling_eV": 1.35, "r²SCAN_gap_with_the_coupling_eV": 1.33, "valence_top_at": "Γ", "conduction_bottom_at": "near k = (0.46, 0, 0.46)", "valence_spin_splitting_meV": 0, "valence_spin_splitting_coefficient_α_eV_Å": 0, "conduction_spin_splitting_meV": 0, "conduction_spin_splitting_coefficient_α_eV_Å": 0}, "ground_state": {"method": "r²SCAN+rVV10", "program": "dft", "energy_above_hull_meV_per_atom": 66, "magnetic_order": "none"}, "notes_on_the_results": {"notes": ["Without the coupling, neither edge is a threefold level that lies clear of the other bands, so no split-off energy is given."]}, "run_times": {"this_property": ["r²SCAN single point, 2 runs (11 atoms): 9 s (32 k-points) and 19 s (160 k-points) on 4 vCPUs (Intel Xeon).", "r²SCAN single point with band energies (11 atoms, 32 k-points, bands at 77 k-points): 8 s on 16 vCPUs (Intel Xeon).", "r²SCAN single point with band energies, 2 runs (11 atoms, 32 k-points): 14 s (bands at 11 k-points) and 20 s (bands at 33 k-points) on 4 vCPUs (Intel Xeon).", "r²SCAN+SOC single point with band energies (11 atoms, 32 k-points, with a search for the band edges over many further k-points): 17 s on 16 vCPUs (Intel Xeon).", "Together these used 11 vCPU-minutes."]}}